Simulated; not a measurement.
{"formula": "Rb2NaRuF6", "space_group": "Fm-3m", "property": "relaxed structure and formation energy", "method": {"name": "r²SCAN", "program": "dft", "known_error": "On oxides and halides in our tests, it missed measured formation enthalpies by 0.07 eV per atom and volumes by 1% on average. Its competing phases and elements may have used any of our builds. Put on one zero, their energies agreed within 0.13 meV per atom in nine of ten, but about one magnetic run in fifty ended in another state."}, "notes": ["A learned potential took the relaxation's first steps, and DFT finished it. No distortion of lower symmetry was looked for, except any that an order of spins or orbitals brings, so the crystal may be unstable against one.", "The hull is built from a list of measured and predicted phases of these elements, in the same method. Most of those were relaxed by a learned potential and then loosely by DFT, which in a few left the potential's cell as it was.", "In our tests the cohesive energies of 22 transition metals missed by 0.4 eV per atom on average, and a compound carries its elements' errors in proportion.", "The formation energy is relative to bcc Rb, bcc Na, hcp Ru and F₂ molecules.", "Our list of phases has no other structure of this formula, so none was compared.", "The relaxed crystal is itself among the listed phases, one from the Materials Project.", "Its gap is called direct or indirect in the zone of the magnetic cell, which is twice as large as the crystal's primitive cell and folds its bands.", "The calculation leaves out spin–orbit coupling, which is strong on Ru, and can change or remove the moments, and with them the order and any gap.", "r²SCAN can choose the wrong magnetic order, or give one to a crystal that really has none."], "caution": "Some of these results are doubtful; see the notes after them.", "values": {"formation_energy_eV_per_atom": -2.658, "energy_above_hull_meV_per_atom": 0, "cohesive_energy_eV_per_atom": 4.07, "band_gap_eV": 0.84, "gap_is_direct": true, "least_direct_gap_eV": 0.84, "density_g_per_cm3": 4.42, "volume_Å3_per_atom": 15.36, "magnetic_order": "antiferromagnetic", "kind_of_order_is_decided_in_this_method": false, "net_moment_μB_per_formula_unit": 0.0, "dimensions_of_bonding": 3, "is_polar": false, "nearest_neighbours_Å": {"Ru–F": 2.0, "Na–F": 2.25, "Rb–F": 3.01}, "neighbours": {"Rb": "12 F at 3.01 Å [RbF₁₂ cuboctahedron]", "Na": "6 F at 2.25 Å [NaF₆ octahedron]", "Ru": "6 F at 2.00 Å [RuF₆ octahedron]", "F": "1 Ru at 2.00 Å, 1 Na at 2.25 Å and 4 Rb at 3.01 Å"}, "shortest_distances_of_other_pairs_Å": {"Rb–Na": 3.68, "Rb–Ru": 3.68}, "lowest_mixture_of_other_formulas": [{"formula": "Rb2RuF6", "space_group": "P-3m1", "share_of_atoms": 0.675, "formation_energy_eV_per_atom": -2.604, "structure_is_from": "OQMD"}, {"formula": "NaF", "space_group": "Fm-3m", "share_of_atoms": 0.2, "formation_energy_eV_per_atom": -2.951, "structure_is_from": "the Materials Project"}, {"formula": "RbF", "space_group": "Fm-3m", "share_of_atoms": 0.1, "formation_energy_eV_per_atom": -2.87, "structure_is_from": "the Materials Project"}, {"formula": "Ru", "share_of_atoms": 0.025}], "energy_above_that_mixture_meV_per_atom": -23}, "structure": {"cell": {"a": 8.502}, "sites": [["Rb", "8c", 0.25, 0.25, 0.25], ["Na", "4a", 0, 0, 0], ["Ru", "4b", 0.5, 0.5, 0.5], ["F", "24e", 0.2642, 0, 0]], "relaxed_in": "r²SCAN", "before_relaxation": {"source": "a calculated one from the Materials Project", "space_group": "Fm-3m", "cell": {"a": 8.673}, "sites": [["Rb", "8c", 0.25, 0.25, 0.25], ["Na", "4a", 0, 0, 0], ["Ru", "4b", 0.5, 0.5, 0.5], ["F", "24e", 0.2656, 0, 0]]}}, "notes_on_the_results": {"notes": ["The lowest orders that were compared lie within 1 meV per magnetic atom of each other, so in this method the crystal would order only below about 10 K, if at all, unless other pairs of spins couple more strongly.", "Through its 6 F, Na shares corners with 6 Ru. Through its 6 F, Ru shares corners with 6 Na. That count leaves out Rb.", "The magnetic order is undecided, since the lowest states are too close to rank with confidence.", "A distortion to a lower symmetry strains the crystal by up to 1.1% and shifts atoms by up to 0.02 Å, which is averaged out in the structure that is given. Before that averaging, Ru has 6 F (4 at 1.98 and 2 at 2.05 Å).", "Without a U, the gap in r²SCAN of a compound with moments on an open d shell can be several times too narrow."]}, "run_times": {"relaxation_and_ground_state": ["The learned potential PET-MAD, first guess at the structure, which DFT may not use (10 atoms): 16 s on 4 vCPUs (AMD EPYC).", "r²SCAN single point, 8 runs (10 atoms, spin-polarised): from 5 s (4×4×4 k-mesh, light settings) to 13 s (8×8×8 k-mesh) on 4 vCPUs, summing to 74 s.", "r²SCAN relaxation (10 atoms, 6×6×6 k-mesh, spin-polarised, 4 steps): 9 s on 16 vCPUs (AMD EPYC).", "r²SCAN single point, 12 runs: from 4 s (10 atoms, 5×5×5 k-mesh, light settings) to 21 s (20 atoms, 64 k-points, spin-polarised, light settings) on 4 vCPUs, summing to 1.8 min.", "r²SCAN single point, 5 runs (spin-polarised): from 4 s (20 atoms, 64 k-points, light settings) to 73 s (40 atoms, 80 k-points) on 16 vCPUs, summing to 2.6 min.", "r²SCAN relaxation, 3 runs (spin-polarised): from 4 s (10 atoms, 5×5×5 k-mesh, 6 steps) to 21 s (40 atoms, 36 k-points, 5 steps) on 16 vCPUs, summing to 41 s.", "r²SCAN single point with band energies, 2 runs (20 atoms, 144 k-points, spin-polarised): 19 s (bands at 48 k-points) and 35 s (bands at 102 k-points) on 16 vCPUs (Intel Xeon).", "Together these used 83 vCPU-minutes."]}}